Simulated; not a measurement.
{"formula": "C8H14N2O9Sr", "space_group": "C2/c", "property": "surface energy and band edges", "of": {"face": "(2 0 -1)", "terminations": ["2 H (out of H2O), with O (out of HO2) at 0.20 Å, H at 0.39 Å, HO at 0.71 Å, C at 0.81 Å, SrCH3O (out of SrC2H4O) at 1.22 Å, HO at 1.75 Å, N at 1.91 Å, C at 2.16 Å, HO (out of HO2) at 2.32 Å, HO (out of H2O) at 2.48 Å, C at 2.69 Å, C at 3.33 Å, H2O at 3.56 Å and HO2 at 3.72 Å beneath it as cut", "H (out of H2O), with O (out of HO2) at 0.18 Å, H at 0.38 Å, C at 0.79 Å, CH (out of SrC2H4O) at 1.21 Å, N at 1.90 Å, C at 2.15 Å, HO (out of HO2) at 2.30 Å, O (out of H2O) at 2.47 Å, C at 2.67 Å, C at 3.32 Å, H2O at 3.54 Å, HO2 at 3.71 Å, C at 3.84 Å, H at 3.94 Å, N at 4.09 Å, HO at 4.26 Å, C at 4.36 Å, SrC2H4O at 4.78 Å, C at 5.20 Å, HO at 5.30 Å, N at 5.46 Å, H at 5.61 Å, C at 5.72 Å, HO2 at 5.85 Å, H2O at 6.01 Å and C at 6.24 Å beneath it as cut"]}, "method": {"name": "r²SCAN+rVV10 on a slab", "program": "dft"}, "notes": ["The cut isn't flat, but goes round some atoms.", "The cut breaks 5.8 Sr–O (2.57 to 2.89 Å) bonds per nm², besides 3.5 H···O (1.74 to 1.93 Å) hydrogen bonds, for the two new faces together.", "The slab's two sides differ, so its energy and stress are their means, and any pair of numbers is in the order of the terminations.", "The slab is bare and stoichiometric. A learned potential (PET-OMat) chose its cut.", "The remaining notes are on the crystal's structure and ground state.", "The gap in r²SCAN+rVV10 is typically 20 to 30% too narrow, by our tests."], "caution": "Some of these results are doubtful; see the notes after them.", "values": {"mean_surface_energy_J_per_m2": null, "ionisation_energy_eV": null, "electron_affinity_eV": null}, "structure": {"cell": {"a": 23.526, "b": 6.633, "c": 7.964, "beta": 100.95}, "sites": [["Sr", "4e", 0, 0.125, 0.25], ["C", "8f", 0.0912, 0.1765, 0.9411], ["C", "8f", 0.1375, 0.2603, 0.0839], ["C", "8f", 0.2142, 0.4284, 0.9738], ["C", "8f", 0.2267, 0.0767, 0.0717], ["O", "4e", 0, 0.5046, 0.25], ["O", "8f", 0.0406, 0.1687, 0.975], ["O", "8f", 0.0804, 0.2732, 0.4815], ["O", "8f", 0.1037, 0.1191, 0.8033], ["O", "8f", 0.1864, 0.4127, 0.446], ["N", "8f", 0.195, 0.2649, 0.0438], ["H", "8f", 0.011, 0.4066, 0.8474], ["H", "8f", 0.0873, 0.2227, 0.5986], ["H", "8f", 0.1175, 0.329, 0.4655], ["H", "8f", 0.1244, 0.4109, 0.1158], ["H", "8f", 0.1385, 0.1655, 0.1966], ["H", "8f", 0.2014, 0.0453, 0.5005], ["H", "8f", 0.2323, 0.0363, 0.2073]], "relaxed_in": "r²SCAN+rVV10", "starting_structure": "a measured one from the Crystallography Open Database", "slab": {"atoms": 204, "thickness_A": 21.4, "surface_cell": {"a": 6.63, "b": 13.31, "gamma": 75.6}}}, "ground_state": {"method": "r²SCAN+rVV10", "program": "dft", "energy_above_hull_meV_per_atom": 127, "magnetic_order": "none"}, "notes_on_the_results": {"notes": ["As cut, the slab has an electric field inside, from a polar cut or from charge that passes between its sides, and it wasn't relaxed. Another termination of this face needn't have one. Such a field tilts a slab's levels, and makes its energy depend on its thickness. So its figures are unreliable, and none is given as a value.", "The remaining notes are on the crystal's structure and ground state.", "Its volume ends 5% smaller than in the measured structure from which it began."], "on_the_method": {"known_error": "None applies, since it gives no value."}}, "run_times": {"this_property": ["The learned potential PET-OMat, first guess at the structure, which DFT may not use (68 atoms): 21 s on 4 vCPUs (AMD EPYC).", "The learned potential PET-OMat, screening and relaxations of candidate slabs, 7 runs: from 9 s (at most 128 atoms) to 21 min (at most 200 atoms, 4 faces) on 16 vCPUs, summing to 52 min.", "r²SCAN+rVV10 single point, 25 runs: from 7 s (68 atoms, 24 k-points) to 13 min (204 atoms, 45 k-points, cell with vacuum) on 16 vCPUs, summing to 54 min.", "r²SCAN+rVV10 relaxation in a fixed cell, 6 runs (cell with vacuum): from 63 s (136 atoms, 9 k-points, 12 steps) to 3.8 min (136 atoms, 6 k-points, 19 steps) on 16 vCPUs, summing to 13 min.", "r²SCAN+rVV10 single point with band energies, 5 runs: from 4 s (68 atoms, 9 k-points, bands at 1 k-point) to 1.8 min (204 atoms, 8 k-points, bands at 17 k-points, cell with vacuum) on 16 vCPUs, summing to 5.0 min.", "HSE06 single point with band energies (68 atoms, 9 k-points, bands at 2 k-points): 22 s on 16 vCPUs (AMD EPYC).", "HSE06 single point, 3 runs (cell with vacuum): from 23 s (68 atoms, 4 k-points) to 69 s (136 atoms, 2 k-points) on 16 vCPUs (AMD EPYC), summing to 2.1 min.", "Together these used 34 vCPU-hours.", "These runs were for 7 cuts of its faces together."]}}